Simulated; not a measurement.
{"formula": "Na2HgIn2Br6", "space_group": "C2/m", "property": "band gap", "method": {"name": "HSE06, without phonons or spin–orbit coupling, but for the values that name the coupling", "program": "dft", "known_error": "In our tests on 31 oxides and halides of Zn, Cd, Ga, In, Ge, Sn or Sb, HSE06's gap was nearly always narrower than the measured one, by 0.55 eV on average."}, "notes": ["The change that spin–orbit coupling makes to the gap is from HSE06 made self-consistent with it.", "Coordinates of k are in the reciprocal axes of the conventional cell."], "values": {"band_gap_eV": 2.66, "gap_type": "direct", "valence_top_at": "zone-boundary point k = (0, 0, 0.5)", "conduction_bottom_at": "zone-boundary point k = (0, 0, 0.5)", "least_direct_gap_eV": 2.66, "band_gap_with_spin_orbit_eV": 2.67, "least_direct_gap_with_spin_orbit_eV": 2.67}, "structure": {"cell": {"a": 7.403, "b": 11.319, "c": 8.69, "beta": 94.34}, "sites": [["Na", "4g", 0, 0.2879, 0], ["Hg", "2c", 0, 0, 0.5], ["In", "4i", 0.4431, 0, 0.3452], ["Br", "4i", 0.3054, 0, 0.8489], ["Br", "8j", 0.2376, 0.3153, 0.7536]], "relaxed_in": "r²SCAN+rVV10", "starting_structure": "a calculated one from the Alexandria database"}, "ground_state": {"method": "r²SCAN+rVV10", "program": "dft", "energy_above_hull_meV_per_atom": 79, "band_gap_eV": 2.27, "band_gap_with_spin_orbit_eV": 2.27, "magnetic_order": "none"}, "run_times": {"this_property": ["HSE06 single point with band energies, 2 runs (11 atoms): 11 s (12 k-points, bands at 1 k-point) and 22 s (24 k-points, bands at 3 k-points) on 16 vCPUs (Intel Xeon).", "HSE06+SOC single point with band energies (11 atoms, 12 k-points, bands at 1 k-point): 73 s on 16 vCPUs (Intel Xeon).", "Together these used 28 vCPU-minutes."]}}